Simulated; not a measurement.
{"formula": "KLi4Zn3F12", "space_group": "Im-3", "property": "band gap", "method": {"name": "HSE06, without phonons or spin–orbit coupling", "program": "dft", "known_error": "In our tests HSE06 and r²SCAN disagreed on which magnets are half-metals, as on Co₂MnSi and Co₂FeSi, and we have no test of one spin's gap against measurement."}, "notes": ["HSE06 exaggerates a metal's splitting of the spins, and can make a half-metal of one that really has no such gap, or no moments.", "The calculation keeps the crystal's symmetry, so it could miss a gap that needs orbitals or charges to order, or atoms to pair.", "The remaining notes are on the crystal's structure and ground state.", "Without a U, r²SCAN can turn an insulating oxide or halide with moments into a metal.", "r²SCAN can give a metal moments that are too large, or that the real one lacks, and can choose the wrong order."], "caution": "The crystal's structure or ground state is in some doubt; see the notes after the results.", "values": {"band_gap_eV": 0.0, "gap_of_one_spin_eV": 7.8}, "structure": {"cell": {"a": 7.462}, "sites": [["K", "2a", 0, 0, 0], ["Li", "8c", 0.25, 0.25, 0.25], ["Zn", "6b", 0, 0.5, 0.5], ["F", "24g", 0, 0.1809, 0.3191]], "relaxed_in": "r²SCAN", "starting_structure": "a calculated one from the Alexandria database"}, "ground_state": {"method": "r²SCAN", "program": "dft", "energy_above_hull_meV_per_atom": 55, "band_gap_eV": 0.0, "magnetic_order": "ferromagnetic", "kind_of_order_is_decided_in_this_method": false}, "notes_on_the_results": {"notes": ["It is a half-metal in HSE06: the majority spin has a gap of 7.80 eV, with the Fermi level about 0.8 eV above the gap's lower edge.", "In r²SCAN it is a half-metal too.", "The remaining notes are on the crystal's structure and ground state.", "The magnetic order is undecided, since a rougher run with opposed spins, which are slight within the atomic spheres, ended near or below parallel spins and wasn't followed up.", "The ground state's Fermi level lies less than 0.1 eV above a gap of about 0.3 eV, with 2 electrons between them for every 20 atoms, and less than 0.1 eV below a gap of about 5.7 eV, with 1 hole between them for every 20 atoms. A functional without exact exchange, or a high symmetry, can spread out a carrier that the real crystal traps."]}, "run_times": {"this_property": ["HSE06 single point with band energies (20 atoms, 5×5×5 k-mesh, bands at 9 k-points, spin-polarised): 71 s on 16 vCPUs (Intel Xeon)."]}}